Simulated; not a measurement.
{"formula": "Sc6RuCu5", "space_group": "Cmmm", "property": "electric field gradients and quadrupole couplings", "method": {"name": "r²SCAN", "program": "dft", "known_error": "In our tests on 74 crystals, 83 quadrupole couplings of various elements lay typically 10% from the measured ones, and within 25% four times in five, though small ones can be far off."}, "caution": "Some of these results are doubtful; see the notes after them.", "structure": {"cell": {"a": 4.582, "b": 13.765, "c": 6.413}, "sites": [["Sc", "4k", 0, 0, 0.246], ["Sc", "8n", 0, 0.335, 0.2471], ["Ru", "2b", 0.5, 0, 0], ["Cu", "2c", 0.5, 0, 0.5], ["Cu", "4i", 0, 0.1631, 0], ["Cu", "4j", 0, 0.1658, 0.5]], "relaxed_in": "r²SCAN", "starting_structure": "a calculated one from the Alexandria database"}, "values": {"sites": null}, "ground_state": {"method": "r²SCAN", "program": "dft", "energy_above_hull_meV_per_atom": 5, "magnetic_order": "none"}, "notes_on_the_results": {"notes": ["The gradients are for atoms at rest. Vzz is the tensor's principal value of largest size, in 10²¹ V/m², and η its asymmetry. C_Q is the size of eQVzz/h, for ⁶³Cu, which has spin 3/2 and Q = −220 mb (Stone, IAEA, INDC(NDS)-0833, 2021). A site's number counts its element's sites in the structure's order. None is given as a value, since a gradient at Cu didn't settle.", "The gradient at Cu1 didn't settle, since its Vzz of about −0.74 changes by 0.23 on a coarser mesh of k-points.", "At Cu2, Vzz = +0.60 along c and η = 0.82, so ⁶³Cu has C_Q = 3.21 MHz and its NQR line at 1.77 MHz. A coarser mesh of k-points changes it by 21%.", "The gradient at Cu3 didn't settle, since its Vzz of about +0.30 changes by 0.16 on a coarser mesh of k-points.", "By Löwdin's projections, Cu2's d orbitals hold 9.69 electrons, and dxy + dx²−y² − (dxz + dyz)/2 − dz² is 0.00, with z along the axis of Vzz. These counts move charge from anions to cations, so they compare only between sites with like neighbours, and to about 0.03 electron. A positive imbalance makes Vzz more positive, but uneven p orbitals, which aren't counted, often outweigh it.", "Vzz at other sites: Sc1 −0.95 (with η = 0.97, so of unsure sign), Sc2 −1.01, Ru +1.67.", "At another element's site that isn't called unsure, a coarser mesh of k-points may change the gradient by up to a quarter, or by 0.04 × 10²¹ V/m² where it is small."]}, "run_times": {"this_property": ["r²SCAN single point with electric field gradients (12 atoms, 900 k-points): 31 s on 16 vCPUs (AMD EPYC).", "r²SCAN single point with electric field gradients (12 atoms, 432 k-points): 49 s on 4 vCPUs (AMD EPYC).", "r²SCAN single point (12 atoms, 432 k-points): 65 s on 4 vCPUs (AMD EPYC).", "Together these used 16 vCPU-minutes."]}}